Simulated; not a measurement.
{"formula": "SrRhPdSnSb", "space_group": "P4/nmm", "property": "orbital make-up of the electronic states", "method": {"name": "r²SCAN, with Löwdin's projections of the states", "program": "our DFT code", "known_error": "In our tests on 61 crystals, our DFT code and VASP agreed within 0.05 eV on a centre and 1 point on a share nine times in ten, but another choice of orbitals often changes a share by 10 to 60% of itself, and typically moves a centre by 0.1 eV, or by 0.3 for an early metal's d and 0.7 for a metal's p."}, "notes": ["Our DFT code projects the states on free atoms' orbitals, made orthogonal by Löwdin's method, and our own script averages over energy, so counts and shares are approximate.", "A shell's centre is the mean energy of the middle 80% of its filled states, over all its element's atoms, and its marks are the means around their 10% and 90% points. Its count includes its share of the bonds, so a formally empty shell has one too.", "Energies are from the Fermi level, and states are counted down to −12 eV, or −17 for Sn 5s, Sn 5p, Sb 5s and Sb 5p. A shell may have gaps between its marks, so its centre is a mean and needn't be a level. Weight in a distant band can pull a mark far out, and the centre too.", "Densities of states are of both spins, and are converged to about 5%, except beside narrow peaks and in dips. Those at the Fermi level are averaged over about 0.1 eV, so beside a steep edge they take in its tail.", "The rest of the states lies in shells that aren't named, such as most elements' outer s, or in no orbital, as between the atoms. Most metals' empty p shells aren't projected on, so their neighbours' counts and shares take in part of that weight.", "The empty d shell of Sr is projected on for the shares, and not for the counts.", "The d shell of Sr is wide enough to take in part of the neighbours' states, so its weight at the Fermi level can be too high.", "These states are calculated without spin–orbit coupling, which would split Sb 5p and Sn 5p.", "The remaining notes are on the crystal's structure and ground state.", "The magnetic orders were compared without spin–orbit coupling, which is strong on Rh, and can change which is lowest."], "caution": "The crystal's structure or ground state is in some doubt; see the notes after the results.", "values": {"filled_shells": {"Rh 4d": {"electrons_per_atom": 8.5, "centre_eV": -2.67, "lower_mark_eV": -4.6, "upper_mark_eV": -1.2}, "Pd 4d": {"electrons_per_atom": 9.4, "centre_eV": -3.39, "lower_mark_eV": -4.7, "upper_mark_eV": -2.0}, "Sn 5s": {"electrons_per_atom": 1.5, "centre_eV": -7.55, "lower_mark_eV": -9.9, "upper_mark_eV": -2.0}, "Sn 5p": {"electrons_per_atom": 2.9, "centre_eV": -3.01, "lower_mark_eV": null, "upper_mark_eV": -0.5}, "Sb 5s": {"electrons_per_atom": 1.6, "centre_eV": -10.26, "lower_mark_eV": -10.8, "upper_mark_eV": -6.1}, "Sb 5p": {"electrons_per_atom": 3.6, "centre_eV": -3.76, "lower_mark_eV": -5.2, "upper_mark_eV": -0.9}}, "states_at_the_fermi_level_per_eV_per_atom": 0.44, "mean_states_per_eV_per_atom_in_ranges_from_the_fermi_level": {"−1.5 to 0 eV": 0.5, "−0.3 to 0 eV": 0.48, "0 to 0.3 eV": 0.54, "0 to 1.5 eV": 0.45}, "shares_at_the_fermi_level_percent": {"Rh 4d": 31, "Sb 5p": 18, "Sr 4d": 17, "Sn 5p": 15, "Pd 4d": 7, "Sn 5s": 3, "Sb 5s": 1, "the rest": 7}, "states_at_the_fermi_level_per_eV_per_atom_of_its_element": {"Sr 4d": 0.38, "Rh 4d": 0.69, "Pd 4d": 0.16, "Sn 5s": 0.064, "Sn 5p": 0.34, "Sb 5s": 0.023, "Sb 5p": 0.39}}, "structure": {"origin_choice": 2, "cell": {"a": 4.483, "c": 11.189}, "sites": [["Sr", "2c", 0.25, 0.25, 0.2449], ["Rh", "2a", 0.75, 0.25, 0], ["Pd", "2c", 0.25, 0.25, 0.6386], ["Sn", "2b", 0.75, 0.25, 0.5], ["Sb", "2c", 0.25, 0.25, 0.8767]], "relaxed_in": "r²SCAN", "starting_structure": "a calculated one from the Open Quantum Materials Database"}, "ground_state": {"method": "r²SCAN", "program": "our DFT code", "energy_above_hull_meV_per_atom": 8, "magnetic_order": "antiferromagnetic", "kind_of_order_is_decided_in_this_method": false}, "notes_on_the_results": {"notes": ["Part of Sn 5p lies far down, among the s bands, which pull its lower mark down to −6.8 eV, so that isn't given as a value.", "Within 1.5 eV of the Fermi level the density of states, per eV and atom and averaged over about 0.1 eV, is highest (0.63) at +0.30 eV. Within 1.5 eV of the Fermi level it is lowest (0.33) at the upper end of that range.", "The remaining notes are on the crystal's structure and ground state.", "The magnetic order is undecided, since the lowest states are too close to rank with confidence. DFT often gives a metal weak moments that the real one lacks, so this one's may not be real."]}, "run_times": {"this_property": ["Our DFT code, r²SCAN single point with density of states, 2 runs (20 atoms, 192 k-points, 675-point k-mesh for the density of states, spin-polarised): 76 to 81 s each on 16 vCPUs (AMD EPYC).", "Of these, the runs added for the analysis of the shells (methods run: r²SCAN) used 22 vCPU-minutes.", "Of these, the runs added for the analysis of the Fermi level (methods run: r²SCAN) used 20 vCPU-minutes.", "A calculation may also rest on runs that weren't added for it."]}}